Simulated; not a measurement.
{"material": "amorphous Si₆₇Sr₂₀Al₁₃ oxide", "family": "silicate glasses and oxynitrides", "design": {"base": "Si", "second": "Al", "second_percent": 13, "third": "Sr", "third_percent": 20, "fourth": null, "fourth_percent": 0, "nitrogen": 0}, "nominal_atomic_percent": {"Al": 4.75, "O": 63.44, "Si": 24.5, "Sr": 7.31}, "method": "The learned potential PET-MAD-S 1.6 cooled 6 melts of about 99 atoms (starting temperature 3900 to 4500 K) at 85 to 98 K/ps, with its pressure corrected to DFT's, to 45% of their starting temperature, and then to 300 K in a few ps. r²SCAN+rVV10 then relaxed each glass's atoms and volume at 0 K. Springs kept the hot anions from pairing. So fast a quench leaves more disorder than a real glass has, and the composition may really crystallise or unmix. VASP then calculated the cells in r²SCAN+rVV10 at one k-point, without spin. A cell counts as relaxed if no force is over 0.15 eV/Å. A learned potential proposes how the ions follow a strain or a field, and directions in which it slides are pinned. That can leave one cell's modulus a fifth too high. The moduli are Voigt's averages, an upper bound. Neighbours are counted within 1.32 times the cation's usual distance to its three nearest anions, and their means are over the cations. The mean bond length averages each kind of bond's median. The formation energy is from the elements' crystals and molecules, whose runs had their own cutoff and k-meshes, with no correction. The electrons' responses are plain r²SCAN's. The spectrum is of independent electrons on a finer mesh, with the empty bands raised by HSE06's shift. Tauc's line is fitted where α is 30,000 to 200,000 per cm, and no gap is given where it ends well below the cells' lowest transitions. The index is at 633 nm, from ε∞ in a finite field, with that spectrum's dispersion.", "check_against_measurements": {"summary": "Against measurements on dense films and bulk glasses of oxides and oxynitrides, this method's mean error, and its root-mean-square error in a change, were: density 1% low and 5% (45 cases); Young's modulus 18% low and 21% (29 cases); index 1% high and 3% (34 cases); dielectric constant κ 3% low and 37% (76 cases); Tauc gap 13% low and 23% (31 cases, and 1 with no value). Over amorphous materials of all sorts, they were 1% high and 2% for 50 bond lengths, and 1% high and 13% for 53 coordination numbers. No formation energy or thermal conductivity was compared.", "properties": {"density": {"bar": "met", "least_change_taken_as_resolved": "12%"}, "Young's modulus": {"bar": "missed, with an error in a change of 21% (23% among films), against a bar of 11% and 64% for predicting no change", "least_change_taken_as_resolved": "26%"}, "refractive index": {"bar": "missed, with an error in a change of 4.1% among films, against a bar of 3.5% and 19% for predicting no change", "least_change_taken_as_resolved": "7%"}, "dielectric constant κ": {"bar": "missed, with an error in a change of 37% (45% among films), against a bar of 15% and 90% for predicting no change", "least_change_taken_as_resolved": "57%"}, "Tauc gap": {"bar": "missed, with an error in a change of 23%, against a bar of 9% and 39% for predicting no change", "least_change_taken_as_resolved": "26%"}, "mean bond length": {"bar": "missed, with an error in a change of 2.7% among films, against a bar of 2% and 22% for predicting no change", "least_change_taken_as_resolved": "4%"}, "mean coordination number": {"bar": "missed, with an error in a change of 13% (15% among films), against a bar of 10% and 69% for predicting no change", "least_change_taken_as_resolved": "17%"}}}, "density_g_per_cm3": {"mean": 2.877, "standard_error": 0.037, "cells": 6}, "youngs_modulus_gpa": {"mean": 70.999, "standard_error": 2.398, "cells": 5}, "refractive_index": {"mean": 1.551, "standard_error": 0.009, "cells": 4}, "static_dielectric_constant": {"mean": 6.36, "standard_error": 0.263, "cells": 4}, "tauc_gap_ev": {"mean": 6.566, "standard_error": 0.078, "cells": 4}, "mean_coordination": {"mean": 4.573, "standard_error": 0.047, "cells": 6}, "mean_bond_length_angstrom": {"mean": 1.944, "standard_error": 0.015, "cells": 6}, "formation_energy_ev_per_atom": {"mean": -3.098, "standard_error": 0.007, "cells": 6}, "reuss_lower_bound_on_youngs_modulus_gpa": 64.843, "neighbours": {"Al": {"O": {"number": 4.179, "median_distance_angstrom": 1.766}}, "O": {"Al": {"number": 0.31, "median_distance_angstrom": 1.766}, "Si": {"number": 1.545, "median_distance_angstrom": 1.626}, "Sr": {"number": 0.783, "median_distance_angstrom": 2.641}}, "Si": {"O": {"number": 4.0, "median_distance_angstrom": 1.626}}, "Sr": {"O": {"number": 6.727, "median_distance_angstrom": 2.641}}}, "spectrum": {"note": "Near and below the gap it includes the defect states that so fast a quench leaves.", "photon_energy_ev": [5.6, 6.1, 6.6, 7.1, 7.6, 8.1, 8.6, 9.1, 9.6], "epsilon_2": [0.001, 0.016, 0.048, 0.092, 0.197, 0.375, 0.621, 0.964, 1.343]}, "notes_on_the_results": {"remarks": ["Cell 4 gave no elastic constants. They came out unstable, which this method's noise can cause.", "HSE06's highest filled and lowest empty levels at Γ, which may be a defect's, lie 5.61, 5.69, 5.74, 5.41 eV apart in the cells. It puts the six levels on each side of the gap 1.09 eV further apart, on average, than r²SCAN does.", "Tauc's line is fitted to the cells' mean r²SCAN spectrum of independent electrons, raised by that much, where α is 30,000 to 200,000 cm⁻¹. α first reaches 10,000 cm⁻¹ at 6.65 eV and 100,000 cm⁻¹ at 8.25 eV.", "The cells' own indices are 1.530, 1.568, 1.561, 1.543, and those cells' mean density is 2.852 g/cm³."]}, "run_times": ["melt and quench on the learned potential PET-MAD-S 1.6 (with VASP's single points, to correct its pressure), 6 runs (96 to 101 atoms): 5,973 to 8,801 s each on 4 vCPUs (AMD EPYC).", "r²SCAN+rVV10 relaxation in VASP, 6 runs (96 to 101 atoms): 318 to 722 s each on 16 vCPUs (AMD EPYC, Intel Xeon).", "r²SCAN response to a field in VASP, 4 runs (96 to 101 atoms): 1,584 to 2,069 s each on 16 vCPUs (AMD EPYC).", "r²SCAN response to a field in VASP (again, by damped steps, as the Born charges had missed their sum rule), 2 runs (96 atoms): 2,447 to 2,453 s each on 16 vCPUs (AMD EPYC).", "r²SCAN+rVV10 force constants in VASP, 4 runs (96 to 101 atoms): 578 to 661 s each on 16 vCPUs (AMD EPYC, Intel Xeon).", "r²SCAN+rVV10 elastic constants in VASP, 5 runs (96 to 101 atoms): 639 to 1,268 s each on 16 vCPUs (AMD EPYC, Intel Xeon).", "HSE06 levels in VASP, 4 runs (96 to 101 atoms): 165 to 235 s each on 16 vCPUs (AMD EPYC, Intel Xeon).", "r²SCAN optical spectrum in VASP, 4 runs (96 to 101 atoms): 678 to 702 s each on 16 vCPUs (AMD EPYC).", "r²SCAN+rVV10 elastic constants in VASP, with no result: 1,467 s on 16 vCPUs (AMD EPYC)."]}